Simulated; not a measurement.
{"formula": "YAlSe3", "space_group": "Ama2", "property": "large polarons", "method": {"name": "r²SCAN+rVV10, by Fröhlich's model and Feynman's solution of it, from the band masses, the Born charges and the vibrations at Γ, with the response to a field in r²SCAN", "program": "dft", "known_error": "In our tests on six simple semiconductors and halides, the electrons' coupling lay within 20% of the value that follows from measurements in five (listed by Devreese, arXiv:cond-mat/0004497) and was half of it in CuCl (whose measured phonon we took from memory), and holes, edges of d or f bands and compounds of Pb, Bi or Po weren't tested."}, "notes": ["Spin–orbit coupling is left out. Where an edge is made of the levels of Se, other than s levels, it can change that carrier's mass severalfold, and the other values change with the mass.", "Masses are in electron masses, at the polar phonons' energy from each band edge, and α is the Fröhlich coupling. The model leaves out short-range forces, which can trap a carrier whatever its α.", "The remaining notes are on the crystal's structure and ground state.", "The gap in r²SCAN+rVV10 is typically 20 to 30% too narrow, by our tests."], "caution": "Some of these results are doubtful; see the notes after them.", "structure": {"cell": {"a": 4.005, "b": 21.856, "c": 6.589}, "sites": [["Y", "4b", 0.25, 0.1692, 0], ["Al", "4b", 0.25, 0.3805, 0.0677], ["Se", "4b", 0.25, 0.0718, 0.7078], ["Se", "4b", 0.25, 0.2807, 0.2311], ["Se", "4b", 0.25, 0.3914, 0.7138]], "relaxed_in": "r²SCAN+rVV10", "starting_structure": "a calculated one from the Alexandria database"}, "values": {"electron_frohlich_coupling": 1.43, "electron_polaron_binding_meV": 47, "electron_polaron_mass_m_e": 0.89, "hole_frohlich_coupling": 1.54, "hole_polaron_binding_meV": 51, "hole_polaron_mass_m_e": 1.5, "mean_longitudinal_polar_phonon_meV": 33}, "ground_state": {"method": "r²SCAN+rVV10", "program": "dft", "energy_above_hull_meV_per_atom": 35, "magnetic_order": "none"}, "notes_on_the_results": {"notes": ["ε∞ is 5.23 and ε₀ is 9.00, and 1/ε∞ − 1/ε₀, as a mean over directions, is 0.0774. The longitudinal polar modes that screen most lie between 22 and 51 meV.", "Electrons, at Γ: the conductivity mass is 0.61, and α uses ⟨√m⟩² = 0.83. Summed over the polar modes, α is 1.43, and with a mean phonon of 32 meV the length √(ħ/2mω) is 11.9 Å. The polaron is bound by 47.1 meV, and its mass is 0.89. With the band's anisotropy, the coupling adds to the polaron's mass, to first order, as α = 2.06 would in a round band. By direction and band, the masses run from about 0.25 to 3.6 or more, so one mass stands for them only roughly.", "Holes, at Γ: the conductivity mass is 1.0, and α uses ⟨√m⟩² = 0.94. Summed over the polar modes, α is 1.54, and with a mean phonon of 32 meV the length √(ħ/2mω) is 11.2 Å. The polaron is bound by 50.9 meV, and its mass is 1.5. With the band's anisotropy, the coupling adds to the polaron's mass, to first order, as α = 2.07 would in a round band. By direction and band, the masses run from about 0.26 to 2.8 or more, so one mass stands for them only roughly.", "Each band within 0.12 eV of an edge is calculated out to 0.4 Å⁻¹ from it, and interpolated smoothly between the calculated directions. The conductivity mass is from the carriers' mean squared speed in those bands, by Boltzmann's weights. Their kT is set to two fifths of the phonons' energy, so that a parabolic band's current would be carried at that energy.", "For the coupling and the range of masses, a band is taken as a parabola in each direction, which understates α and the polaron's mass where it flattens further out. Where it doesn't reach the phonons' energy, the parabola is fitted where it comes nearest to that, and is rough. In the coupling, a split-off band counts by its Boltzmann factor at 300 K, or is left out if it's over 0.04 eV away and flat in some direction. A polaron's mass is the conductivity mass times the factor that Feynman's whole solution gives for the ellipsoid that best fits its band.", "In this method a strain lowers the structure's energy, so it is mechanically unstable, and these values are for it undistorted.", "The remaining notes are on the crystal's structure and ground state.", "Another structure of this formula, one from Alexandria in space group Pm, lies 10 meV per atom below the crystal."]}, "run_times": {"this_property": ["r²SCAN+rVV10 finite-difference Γ-point phonons with their ground state (10 atoms, 60 k-points): 1.8 min on 16 vCPUs (Intel Xeon).", "r²SCAN DFPT permittivity and Born charges with their ground state (10 atoms, 60 k-points, further k-points of its own for the field's response): 36 s on 16 vCPUs (Intel Xeon).", "r²SCAN+rVV10 single point with band energies (10 atoms, 36 k-points, bands at 56 k-points): 23 s on 16 vCPUs (Intel Xeon).", "Together these used 44 vCPU-minutes."]}}